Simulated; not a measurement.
{"formula": "YCuO3", "space_group": "Pbcm", "property": "core-level binding energy in X-ray photoemission", "of": {"line": "O 1s"}, "method": {"name": "HSE06 without the valence electrons' spin–orbit coupling, with a core electron taken out of one atom in a supercell of 80 atoms, and the valence electrons relaxed (ΔSCF)", "program": "dft", "known_error": "In our tests without moments, this calculation in HSE06 missed 25 measured lines of B to Ti by 0.45 eV on average, mostly on the low side."}, "notes": ["The hole leaves the supercell charged. The DFT code adds 0.32 eV for its periodic images, with the electrons' permittivity of 4.9 to 8.3 that it gives in r²SCAN.", "Counted from the valence band's top, an energy tells as much of that top as of the atom's charge, and a spectrum that is counted from the Fermi level would lie higher.", "The sites of O are numbered as the structure lists them, and a value without a site is the mean over its atoms.", "The energies are the calculation's own, with no measured line to set their scale. In the supercell, the DFT code's search for a lower state of the electrons was off. Satellites, vibrations and surfaces are left out.", "The remaining notes are on the crystal's structure and ground state.", "In our tests on oxides and fluorides of Cu or Ag that is beyond divalent, the gap in r²SCAN was typically 45 to 65% narrower than HSE06's, which may itself be too wide."], "caution": "The crystal's structure or ground state is in some doubt; see the notes after the results.", "structure": {"cell": {"a": 3.749, "b": 12.207, "c": 5.274}, "sites": [["Y", "4d", 0.2442, 0.0823, 0.25], ["Cu", "4d", 0.4153, 0.8266, 0.25], ["O", "4c", 0.3449, 0.25, 0], ["O", "8e", 0.2454, 0.5814, 0.5114]], "relaxed_in": "r²SCAN", "starting_structure": "a calculated one from the Alexandria database"}, "values": {"binding_energy_from_the_valence_band_top_eV": 526.36, "binding_energy_from_the_valence_band_top_by_site_eV": {"O1": 526.72, "O2": 526.18}, "counted_from": "the valence band's top"}, "ground_state": {"method": "r²SCAN", "program": "dft", "energy_above_hull_meV_per_atom": 8, "magnetic_order": "none"}, "notes_on_the_results": {"notes": ["The same calculation in plain r²SCAN gives a mean of 527.79 eV. Part of that difference is the core's own, and alike in all of the element's crystals.", "The remaining notes are on the crystal's structure and ground state.", "Only estimates put some other structures of this formula higher, so one may still be lower. They rest partly on a stored DFT result in the DFT code's r²SCAN+rVV10, shifted by a fit to the scale of the DFT code's r²SCAN, and partly on structures that a learned potential relaxed, and DFT didn't."]}, "run_times": {"this_property": ["HSE06 single point (20 atoms, 32 k-points): 12 s on 16 vCPUs (AMD EPYC).", "r²SCAN DFPT permittivity and Born charges with their ground state (20 atoms, 80 k-points, further k-points of its own for the field's response): 21 s on 16 vCPUs (Intel Xeon).", "pydefect, image-charge correction: 2 s on 4 vCPUs (Intel Xeon).", "HSE06 ΔSCF core-level binding energy from a ground state and a spin-polarised core-hole run, 2 runs (80 atoms, 8 k-points): 54 to 95 min each on 32 vCPUs (AMD EPYC).", "r²SCAN single point (20 atoms, 32 k-points): 8 s on 4 vCPUs (AMD EPYC).", "r²SCAN ΔSCF core-level binding energy from a ground state and a spin-polarised core-hole run, 2 runs (80 atoms, 8 k-points): 2.7 to 2.9 min each on 16 vCPUs (AMD EPYC).", "Together these used 81 vCPU-hours."]}}